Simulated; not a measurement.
{"material": "Ta₂Ni on SiGe(001)", "family": "metallic compounds on silicon and germanium", "design": {"semiconductor": "SiGe", "face": "(001)", "contact": "Ta2Ni"}, "name": "Ta₂Ni on SiGe(001)", "semiconductor": "SiGe", "semiconductor_face": "(001)", "contact": "Ta2Ni", "contact_structure": "relaxed from COD 1524530", "contact_space_group": "I4/mcm", "spin": "none, so any magnetic order is left out", "terminating_element": null, "segregated_element": null, "method": "Periodic cells of alternating semiconductor and contact, each with two interfaces and its own orientation of the contact, which takes the strain. The learned potential PET-MAD chose each cell's endings and arrangement. Our DFT code then relaxed all but the semiconductor's middle in r²SCAN (PAW, 480 eV). A barrier joins r²SCAN's Fermi level to the bulk's HSE06 band edges through the electrostatic potential in that middle, with spin–orbit coupling in the valence edge. It and the interface energy are means of the cell's two interfaces. The interface energy is against the bulk semiconductor and the strained contact, whose strain energy is the learned potential's, at the chemical potentials given, which are in the middle of any range that is left free, and against the pure element for any added atoms. That with no reservoir has each cell at the potentials that favour it least, of those that the two crystals allow. A relaxation has settled once its forces are under 0.12 eV/Å and the next step promises under 0.03 eV, or once they are under 0.35 eV/Å and two steps have gained under 0.03 eV.", "check_against_measurements": {"summary": "This method failed its comparison with measurements on such contacts. Against published barriers of 12 compound contacts on Si and Ge, half of them sputtered nitrides and most with one reading, it was 0.30 eV off (root mean square). The difference between two contacts was 0.36 eV off, which is worse than the 0.26 eV of predicting none, and had the right sign in only 7 of 18 pairs that differ by 0.2 eV or more. Three of the nitrides, including the worst miss, had an amorphous layer at the interface, which the calculation lacks, but it fails without them too. SiGe and interface energies are unchecked. So these values are this method's, and aren't known to be a real contact's.", "properties": {}}, "notes": ["every interface is clean and at 0 K; the search lets the outer 3 to 4 Å of each crystal mix, which for a reactive metal can take up most or all of the contact, as that may be only 11 Å thick", "the search is short and can miss the lowest arrangement, and the barriers have no image lowering or band bending", "the k-mesh is shifted to leave out the zone's centre, so states at a band's very edge aren't sampled; a negative barrier means that the Fermi level lies in the band, and its size is rough", "VASP supplied the band edges' small steps from the k-mesh to the true extrema, and the spin–orbit shift", "SiGe is an ordered crystal, which stands for the alloy with equal parts"], "caution": "Some of these results are doubtful; see the notes after them.", "electron_barrier_eV": 0.66, "hole_barrier_eV": 0.38, "hse06_band_gap_eV": 1.03, "interface_energy_J_per_m2": 0.16, "interface_energy_with_no_reservoir_J_per_m2": 0.41, "values_are": "means over the cells", "cells_without_a_result": 0, "barrier_standard_error_eV": 0.14, "barrier_standard_error_is": "from the 0.14 eV by which such a contact's cells usually scatter", "chemical_potentials_against_the_elements_eV": {"Si": 0.01, "Ge": 0.01, "Ta": -0.19, "Ni": -0.38}, "cells": [{"contact_face": "(001)", "contact_strains_percent": [0.2, 0.2], "area_angstrom2": 76.9, "formula": "Ge50Ni26Si49Ta40", "electron_barrier_eV": 0.66, "hole_barrier_eV": 0.38, "interface_energy_J_per_m2": 0.16, "rough_electron_barriers_at_the_semiconductors_upper_and_lower_faces_from_the_field_in_its_middle_eV": [0.6, 0.71], "k_mesh": [4, 4, 1], "largest_force_eV_per_angstrom": 0.09, "relaxation_settled": true, "thickest_mixed_layer_angstrom": 1.6, "contact_atoms": 66, "contact_atoms_over_3.6_angstrom_from_the_semiconductors": 40, "structure_from_the_learned_potential": {"lattice_angstrom": [[3.921, 7.841, 0.0], [-7.841, 3.921, 0.0], [4.088, 2.109, 39.44]], "species": ["Ni", "Ni", "Ni", "Ni", "Ta", "Ta", "Ta", "Ta", "Ta", "Ta", "Ta", "Ta", "Ni", "Ni", "Ni", "Ni", "Si", "Si", "Ge", "Ge", "Ge", "Si", "Ge", "Ge", "Ni", "Si", "Ge", "Ge", "Ge", "Ge", "Ge", "Si", "Si", "Si", "Si", "Si", "Si", "Ge", "Ge", "Ge", "Ge", "Ge", "Si", "Si", "Si", "Si", "Si", "Ge", "Ge", "Ge", "Ge", "Ge", "Si", "Si", "Si", "Si", "Si", "Ge", "Ge", "Ge", "Ge", "Ge", "Si", "Si", "Si", "Si", "Si", "Ge", "Ge", "Ge", "Ge", "Ge", "Si", "Si", "Si", "Si", "Si", "Ge", "Ge", "Ge", "Ge", "Ge", "Si", "Si", "Si", "Si", "Si", "Ge", "Ge", "Ge", "Ge", "Ge", "Si", "Si", "Si", "Si", "Si", "Ge", "Ge", "Ge", "Ge", "Ge", "Si", "Si", "Si", "Si", "Si", "Ge", "Ni", "Ge", "Ge", "Ge", "Ge", "Si", "Si", "Si", "Si", "Ni", "Ni", "Ni", "Ni", "Ta", "Ta", "Ta", "Ta", "Ta", "Ta", "Ta", "Ta", "Ni", "Ni", "Ni", "Ni", "Ta", "Ta", "Ta", "Ta", "Ta", "Ta", "Ta", "Ta", "Ni", "Ni", "Ni", "Ni", "Ta", "Ta", "Ta", "Ta", "Ta", "Ta", "Ta", "Ta", "Ni", "Ni", "Ni", "Ni", "Ta", "Ta", "Ta", "Ta", "Ta", "Ta", "Ta", "Ta"], "cartesian_positions_angstrom": [[-3.928, 5.689, -16.235], [-1.95, 9.592, -16.225], [0.018, 3.726, -16.228], [1.981, 7.642, -16.211], [-1.628, 5.412, -15.184], [-4.19, 3.379, -15.17], [1.716, 5.334, -15.152], [-0.338, 7.931, -15.126], [-1.631, 2.098, -15.115], [-3.632, 7.989, -15.104], [-6.233, 5.955, -15.098], [-3.574, 11.23, -15.063], [-1.896, 9.58, -13.686], [-0.029, 3.77, -13.686], [-3.916, 5.667, -13.651], [1.981, 7.654, -13.621], [0.176, 6.095, -13.223], [0.488, 9.52, -13.198], [-5.751, 4.105, -13.051], [-2.285, 3.908, -13.046], [-2.17, 7.218, -13.012], [-0.186, 1.305, -12.964], [-5.507, 7.463, -12.942], [-4.276, 9.777, -12.864], [-0.217, 7.879, -11.945], [0.36, 4.009, -11.496], [-4.008, 4.345, -11.314], [-0.002, 1.895, -10.486], [-0.013, 9.716, -10.448], [-3.95, 9.089, -10.42], [0.03, 6.141, -10.382], [-3.905, 6.472, -10.189], [-1.998, 9.743, -9.096], [-1.954, 1.942, -9.082], [1.995, 5.848, -9.041], [-5.883, 5.9, -9.031], [-1.958, 5.952, -8.986], [-5.884, 3.89, -7.69], [-1.974, 3.918, -7.672], [2.018, 7.836, -7.658], [1.886, 3.921, -7.598], [-1.922, 7.875, -7.578], [0.052, 7.846, -6.238], [-3.933, 3.91, -6.27], [-3.937, 7.843, -6.249], [0.029, 0.004, -6.249], [-0.052, 3.925, -6.224], [-3.921, 1.96, -4.852], [-3.921, 5.881, -4.852], [-3.921, 9.802, -4.852], [0.0, 1.96, -4.852], [0.0, 5.881, -4.852], [1.96, 5.881, -3.465], [-1.96, 1.96, -3.465], [-1.96, 5.881, -3.465], [-1.96, 9.802, -3.465], [-5.881, 5.881, -3.465], [1.96, 7.841, -2.079], [-1.96, 3.921, -2.079], [-1.96, 7.841, -2.079], [-5.881, 3.921, -2.079], [1.96, 3.921, -2.079], [-3.921, 7.841, -0.693], [0.0, 0.0, -0.693], [0.0, 3.921, -0.693], [0.0, 7.841, -0.693], [-3.921, 3.921, -0.693], [-3.921, 9.802, 0.693], [0.0, 1.96, 0.693], [0.0, 5.881, 0.693], [-3.921, 1.96, 0.693], [-3.921, 5.881, 0.693], [-1.96, 5.881, 2.079], [-1.96, 9.802, 2.079], [-5.881, 5.881, 2.079], [1.96, 5.881, 2.079], [-1.96, 1.96, 2.079], [-1.96, 7.841, 3.465], [-5.881, 3.921, 3.465], [1.96, 3.921, 3.465], [1.96, 7.841, 3.465], [-1.96, 3.921, 3.465], [0.0, 3.921, 4.852], [0.0, 7.841, 4.852], [-3.921, 3.921, 4.852], [-3.921, 7.841, 4.852], [0.0, 0.0, 4.852], [-0.006, 5.878, 6.27], [-3.977, 1.976, 6.234], [-3.824, 5.877, 6.262], [-3.956, 9.795, 6.236], [0.012, 1.951, 6.223], [-5.82, 5.817, 7.558], [-1.99, 2.032, 7.577], [1.942, 5.881, 7.662], [-2.03, 9.805, 7.65], [-1.893, 5.902, 7.781], [1.913, 3.821, 8.939], [1.875, 7.93, 8.944], [-5.933, 3.931, 9.05], [-1.872, 7.917, 9.144], [-1.971, 3.884, 9.128], [-3.968, 7.864, 10.268], [0.037, 3.238, 10.316], [-3.986, 3.305, 10.35], [0.001, 0.81, 10.405], [-0.19, 8.766, 10.764], [-4.325, 10.038, 11.117], [1.812, 7.806, 11.202], [-1.58, 6.15, 12.529], [0.547, 3.694, 12.613], [-3.903, 7.331, 12.628], [-4.146, 4.035, 12.631], [1.651, 5.995, 12.746], [-7.467, 4.348, 12.762], [-1.406, 9.567, 12.793], [-1.914, 1.555, 12.83], [0.191, 7.843, 13.144], [-3.701, 9.804, 13.345], [-1.795, 3.816, 13.358], [-5.713, 5.817, 13.37], [-5.417, 8.147, 14.744], [-3.382, 5.514, 14.755], [-0.138, 5.5, 14.753], [-0.155, 2.214, 14.773], [-2.116, 8.025, 14.771], [-5.976, 3.528, 14.779], [2.476, 7.522, 14.784], [-3.47, 2.258, 14.801], [0.184, 7.787, 15.862], [-3.738, 9.75, 15.863], [-5.696, 5.836, 15.884], [-1.778, 3.867, 15.896], [-1.521, 6.188, 17.132], [-7.399, 4.231, 17.139], [-4.102, 4.125, 17.138], [1.79, 6.09, 17.131], [0.546, 3.615, 17.132], [-1.427, 9.482, 17.138], [-2.039, 1.549, 17.149], [-4.005, 7.434, 17.117], [-5.697, 5.832, 18.333], [0.179, 7.787, 18.326], [-1.779, 3.869, 18.337], [-3.74, 9.746, 18.326], [-5.434, 8.15, 19.541], [-3.48, 2.269, 19.547], [-0.174, 2.172, 19.544], [-2.139, 8.05, 19.543], [-3.384, 5.56, 19.547], [2.5, 7.525, 19.541], [-5.963, 3.512, 19.544], [-0.081, 5.471, 19.54], [-1.78, 3.867, 20.76], [-3.738, 9.747, 20.756], [-5.694, 5.828, 20.763], [0.178, 7.789, 20.755], [-1.528, 6.188, 21.952], [-7.399, 4.236, 21.938], [-4.093, 4.125, 21.969], [1.784, 6.086, 21.941], [0.546, 3.604, 21.947], [-1.424, 9.483, 21.96], [-2.046, 1.556, 21.95], [-4.001, 7.428, 21.963]]}, "structure_relaxed_in_r2scan": {"lattice_angstrom": [[3.921, 7.841, 0.0], [-7.841, 3.921, 0.0], [4.11, 2.106, 39.431]], "species": ["Ni", "Ni", "Ni", "Ni", "Ta", "Ta", "Ta", "Ta", "Ta", "Ta", "Ta", "Ta", "Ni", "Ni", "Ni", "Ni", "Si", "Si", "Ge", "Ge", "Ge", "Si", "Ge", "Ge", "Ni", "Si", "Ge", "Ge", "Ge", "Ge", "Ge", "Si", "Si", "Si", "Si", "Si", "Si", "Ge", "Ge", "Ge", "Ge", "Ge", "Si", "Si", "Si", "Si", "Si", "Ge", "Ge", "Ge", "Ge", "Ge", "Si", "Si", "Si", "Si", "Si", "Ge", "Ge", "Ge", "Ge", "Ge", "Si", "Si", "Si", "Si", "Si", "Ge", "Ge", "Ge", "Ge", "Ge", "Si", "Si", "Si", "Si", "Si", "Ge", "Ge", "Ge", "Ge", "Ge", "Si", "Si", "Si", "Si", "Si", "Ge", "Ge", "Ge", "Ge", "Ge", "Si", "Si", "Si", "Si", "Si", "Ge", "Ge", "Ge", "Ge", "Ge", "Si", "Si", "Si", "Si", "Si", "Ge", "Ni", "Ge", "Ge", "Ge", "Ge", "Si", "Si", "Si", "Si", "Ni", "Ni", "Ni", "Ni", "Ta", "Ta", "Ta", "Ta", "Ta", "Ta", "Ta", "Ta", "Ni", "Ni", "Ni", "Ni", "Ta", "Ta", "Ta", "Ta", "Ta", "Ta", "Ta", "Ta", "Ni", "Ni", "Ni", "Ni", "Ta", "Ta", "Ta", "Ta", "Ta", "Ta", "Ta", "Ta", "Ni", "Ni", "Ni", "Ni", "Ta", "Ta", "Ta", "Ta", "Ta", "Ta", "Ta", "Ta"], "cartesian_positions_angstrom": [[-3.953, 5.691, -16.246], [-1.971, 9.601, -16.233], [-0.004, 3.729, -16.238], [1.967, 7.654, -16.233], [-1.646, 5.42, -15.17], [-4.224, 3.372, -15.138], [1.697, 5.348, -15.158], [-0.337, 7.934, -15.083], [-1.626, 2.087, -15.067], [-3.647, 7.989, -15.092], [-6.252, 5.97, -15.091], [-3.598, 11.242, -15.023], [-1.914, 9.587, -13.672], [-0.038, 3.772, -13.665], [-3.939, 5.704, -13.643], [1.984, 7.643, -13.612], [0.188, 6.079, -13.214], [0.479, 9.523, -13.185], [-5.757, 4.1, -13.019], [-2.312, 3.936, -13.051], [-2.183, 7.24, -13.014], [-0.188, 1.319, -12.955], [-5.516, 7.465, -12.961], [-4.275, 9.773, -12.848], [-0.236, 7.87, -11.965], [0.447, 4.02, -11.47], [-4.001, 4.31, -11.276], [0.009, 1.923, -10.488], [-0.024, 9.68, -10.42], [-3.94, 9.09, -10.399], [0.032, 6.15, -10.374], [-3.899, 6.476, -10.18], [-1.997, 9.732, -9.064], [-1.954, 1.936, -9.075], [2.003, 5.853, -9.03], [-5.88, 5.896, -9.011], [-1.949, 5.941, -8.976], [-5.876, 3.887, -7.679], [-1.97, 3.908, -7.67], [2.027, 7.836, -7.649], [1.877, 3.923, -7.593], [-1.914, 7.859, -7.558], [0.059, 7.844, -6.229], [-3.924, 3.906, -6.265], [-3.939, 7.839, -6.246], [0.033, 0.006, -6.243], [-0.051, 3.924, -6.22], [-3.921, 1.96, -4.852], [-3.921, 5.881, -4.852], [-3.921, 9.802, -4.852], [0.0, 1.96, -4.852], [0.0, 5.881, -4.852], [1.96, 5.881, -3.465], [-1.96, 1.96, -3.465], [-1.96, 5.881, -3.465], [-1.96, 9.802, -3.465], [-5.881, 5.881, -3.465], [1.96, 7.841, -2.079], [-1.96, 3.921, -2.079], [-1.96, 7.841, -2.079], [-5.881, 3.921, -2.079], [1.96, 3.921, -2.079], [-3.921, 7.841, -0.693], [0.0, 0.0, -0.693], [0.0, 3.921, -0.693], [0.0, 7.841, -0.693], [-3.921, 3.921, -0.693], [-3.921, 9.802, 0.693], [0.0, 1.96, 0.693], [0.0, 5.881, 0.693], [-3.921, 1.96, 0.693], [-3.921, 5.881, 0.693], [-1.96, 5.881, 2.079], [-1.96, 9.802, 2.079], [-5.881, 5.881, 2.079], [1.96, 5.881, 2.079], [-1.96, 1.96, 2.079], [-1.96, 7.841, 3.465], [-5.881, 3.921, 3.465], [1.96, 3.921, 3.465], [1.96, 7.841, 3.465], [-1.96, 3.921, 3.465], [0.0, 3.921, 4.852], [0.0, 7.841, 4.852], [-3.921, 3.921, 4.852], [-3.921, 7.841, 4.852], [0.0, 0.0, 4.852], [-0.005, 5.881, 6.261], [-3.975, 1.975, 6.237], [-3.835, 5.878, 6.252], [-3.958, 9.795, 6.231], [0.004, 1.947, 6.22], [-5.834, 5.813, 7.54], [-1.988, 2.034, 7.576], [1.946, 5.888, 7.658], [-2.039, 9.802, 7.634], [-1.897, 5.902, 7.748], [1.909, 3.817, 8.908], [1.861, 7.937, 8.969], [-5.937, 3.921, 9.037], [-1.858, 7.915, 9.124], [-1.972, 3.896, 9.111], [-3.964, 7.848, 10.227], [0.047, 3.264, 10.284], [-3.983, 3.305, 10.33], [0.009, 0.86, 10.365], [-0.158, 8.76, 10.714], [-4.329, 10.002, 11.103], [1.887, 7.84, 11.261], [-1.589, 6.181, 12.601], [0.559, 3.7, 12.601], [-3.914, 7.323, 12.598], [-4.134, 4.03, 12.618], [1.666, 5.983, 12.738], [-7.487, 4.369, 12.727], [-1.383, 9.531, 12.8], [-1.921, 1.595, 12.856], [0.201, 7.832, 13.111], [-3.685, 9.799, 13.32], [-1.789, 3.839, 13.342], [-5.713, 5.815, 13.347], [-5.394, 8.139, 14.73], [-3.391, 5.519, 14.738], [-0.13, 5.512, 14.752], [-0.153, 2.222, 14.758], [-2.105, 8.034, 14.791], [-5.984, 3.532, 14.732], [2.474, 7.511, 14.746], [-3.472, 2.258, 14.807], [0.18, 7.789, 15.903], [-3.74, 9.751, 15.878], [-5.696, 5.837, 15.894], [-1.777, 3.879, 15.911], [-1.525, 6.188, 17.143], [-7.384, 4.222, 17.122], [-4.096, 4.147, 17.131], [1.797, 6.105, 17.133], [0.543, 3.612, 17.132], [-1.438, 9.486, 17.146], [-2.038, 1.553, 17.149], [-4.026, 7.444, 17.131], [-5.701, 5.833, 18.324], [0.179, 7.793, 18.33], [-1.78, 3.873, 18.332], [-3.741, 9.756, 18.322], [-5.442, 8.152, 19.541], [-3.48, 2.276, 19.54], [-0.176, 2.175, 19.54], [-2.143, 8.057, 19.548], [-3.389, 5.571, 19.55], [2.496, 7.529, 19.536], [-5.964, 3.511, 19.534], [-0.085, 5.47, 19.538], [-1.782, 3.87, 20.761], [-3.743, 9.754, 20.759], [-5.696, 5.83, 20.762], [0.177, 7.791, 20.752], [-1.522, 6.185, 21.944], [-7.384, 4.23, 21.931], [-4.085, 4.142, 21.968], [1.783, 6.096, 21.942], [0.534, 3.593, 21.943], [-1.426, 9.478, 21.955], [-2.047, 1.558, 21.944], [-4.01, 7.44, 21.941]]}}], "notes_on_the_results": {"notes": ["in its cell the two crystals have mixed, so the interface isn't abrupt: the barrier there is that of the mixed layer found, and not of the contact's own crystal and face, and the interface energy includes the heat of that reaction, as far as this thin cell and short search let it go", "the search could add or remove atoms at the chemical potentials given, as if from a reservoir, and the interface energy includes what that gained; had the two crystals been their only source, with pure elements left over, the same cells would give 0.41 J/m², or less if those elements reacted in turn"]}, "run_times": ["structure search with the learned potential PET-MAD, 3 runs (165 to 200 atoms): 713 to 924 s each on 16 vCPUs (AMD EPYC).", "r²SCAN relaxation in our DFT code (165 atoms): 225 s on 16 vCPUs (Intel Xeon).", "r²SCAN single point in our DFT code (165 atoms): 377 s on 60 vCPUs (AMD EPYC)."]}